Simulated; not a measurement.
{"formula": "Mg2Al2Te2Se3", "space_group": "P-3m1", "property": "Seebeck coefficient against doping and temperature", "of": {"carriers": "electrons"}, "method": {"name": "Boltzmann equation at a constant relaxation time, on r²SCAN's bands with spin–orbit coupling and without rVV10", "program": "The DFT code and BoltzTraP2 26.3.1", "known_error": "In our only tests with gaps over 1 eV in r²SCAN, on three oxides and TiCoSb, whose gaps reach 2.2 eV, it fell short of all 14 measured coefficients, typically by a third. Our checks add no k-points between the lines that a note describes, so a value can occasionally be off by several times what they show, above all where many bands cross near an edge, as in a supercell."}, "notes": ["Each mass is that of one parabolic band with as many electrons and the same conductivity or Seebeck coefficient.", "While one sign of carrier conducts, the coefficient depends on how the relaxation time changes with energy, and not on its length. The second set of values has scattering in proportion to the density of states, which in doped crystals missed measurements by more, nearly always falling short, and sometimes had the wrong sign.", "The highest power factor is sought among the dopings of 10¹⁷ to 10²¹ per cm³ that give the coefficient the carriers' own sign, and leave the Fermi level within 0.5 eV of the gap.", "Doping only moves the Fermi level in the static crystal's bands, which is crude at 10²¹ per cm³. Phonon drag and polarons are left out, and whether the crystal can be so doped or so heated isn't calculated.", "The remaining notes are on the crystal's structure and ground state.", "The gap in r²SCAN+rVV10 is typically 20 to 30% too narrow, by our tests.", "With spin–orbit coupling a gap in r²SCAN+rVV10 is usually too narrow, so it needn't be nearer the real one than the gap without."], "caution": "Some of these results are doubtful; see the notes after them.", "structure": {"cell": {"a": 4.038, "c": 16.566}, "sites": [["Mg", "2d", "1/3", "2/3", 0.0943], ["Al", "2d", "1/3", "2/3", 0.6854], ["Te", "2d", "1/3", "2/3", 0.3907], ["Se", "1a", 0, 0, 0], ["Se", "2d", "1/3", "2/3", 0.8241]], "relaxed_in": "r²SCAN+rVV10", "starting_structure": "a calculated one, made by putting other elements into a structure from the Materials Project or the Crystallography Open Database and relaxing it with the learned potential PET-OMat"}, "values": {"net_doping_per_cm3": [1e+18, 1e+19, 1e+20, 1e+21], "seebeck_coefficient_microvolt_per_K": {"300 K": [-498, -304, -138, -37], "600 K": [-598, -400, -211, -69], "900 K": [-652, -454, -261, -99]}, "seebeck_coefficient_with_scattering_by_density_of_states_microvolt_per_K": {"300 K": [-430, -237, -90, -14], "600 K": [-540, -344, -167, -35], "900 K": [-599, -401, -212, -56]}, "seebeck_coefficient_by_axis_microvolt_per_K": {"a": {"300 K": [-505, -311, -144, -37], "600 K": [-604, -406, -216, -69], "900 K": [-656, -458, -263, -98]}, "c": {"300 K": [-443, -246, -59, -35], "600 K": [-518, -320, -132, -71], "900 K": [-583, -385, -199, -122]}}, "conductivity_over_relaxation_time_1e18_per_ohm_m_s": {"300 K": [0.077, 0.76, 7.1, 61], "600 K": [0.069, 0.69, 6.7, 60], "900 K": [0.066, 0.66, 6.4, 59]}, "conductivity_over_relaxation_time_by_axis_1e18_per_ohm_m_s": {"a": {"300 K": [0.1, 1.0, 9.8, 89], "600 K": [0.097, 0.97, 9.6, 88], "900 K": [0.094, 0.94, 9.3, 86]}, "c": {"300 K": [0.028, 0.26, 1.6, 4.6], "600 K": [0.014, 0.14, 1.0, 4.4], "900 K": [0.0094, 0.092, 0.78, 4.6]}}, "undoped_seebeck_coefficient_microvolt_per_K": {"900 K": -861}, "undoped_seebeck_coefficient_with_scattering_by_density_of_states_microvolt_per_K": {"900 K": -961}, "undoped_seebeck_coefficient_by_axis_microvolt_per_K": {"a": {"900 K": -852}, "c": {"900 K": -1074}}, "undoped_conductivity_over_relaxation_time_1e18_per_ohm_m_s": {"900 K": 2.3e-05}, "undoped_conductivity_over_relaxation_time_by_axis_1e18_per_ohm_m_s": {"a": {"900 K": 3.3e-05}, "c": {"900 K": 2.9e-06}}, "undoped_carriers_of_each_sign_per_cm3": {"900 K": 290000000000000.0}, "fermi_level_above_the_conduction_band_bottom_eV": {"300 K": [-0.08, -0.02, 0.07, 0.31], "600 K": [-0.23, -0.1, 0.03, 0.3], "900 K": [-0.39, -0.21, -0.02, 0.28]}, "conductivity_mass_in_electron_masses": {"300 K": [0.37, 0.37, 0.4, 0.46], "600 K": [0.41, 0.41, 0.42, 0.47], "900 K": [0.43, 0.43, 0.44, 0.48]}, "seebeck_mass_in_electron_masses": {"300 K": [1.0, 1.1, 1.2, 1.2], "600 K": [1.1, 1.1, 1.1, 1.2], "900 K": [1.1, 1.1, 1.1, 1.2]}, "highest_power_factor_over_relaxation_time_1e10_W_per_m_K2_s": {"300 K": 13, "600 K": 34, "900 K": 60}, "doping_at_that_power_factor_per_cm3": {"300 K": 1e+20, "600 K": 2e+20, "900 K": 6e+20}, "seebeck_coefficient_at_that_power_factor_microvolt_per_K": {"300 K": -126, "600 K": -146, "900 K": -132}, "gap_of_these_bands_eV": 2.08}, "ground_state": {"method": "r²SCAN+rVV10", "program": "dft", "energy_above_hull_meV_per_atom": 3, "magnetic_order": "none"}, "notes_on_the_results": {"notes": ["The bands have a gap of 2.08 eV, against a gap of 2.23 eV without spin–orbit coupling.", "The sums count the calculated bands' states within 1.2 eV of the band edges, with BoltzTraP2's limit on the Fermi function's argument (fd._FD_XMAX) set to 60. For the second set, our script finds the mean squared velocity at each energy in bins of 0.005 meV, on up to eight randomly shifted k-meshes.", "BoltzTraP2 interpolated the bands from 1,541 k-points that symmetry leaves distinct, and misses further points near the edges by about 1 meV. The crystal's lattice planes lie up to 16.6 Å apart, so each k-point near a band edge was put on a line of 16 across the zone, at right angles to those planes. As a check, the sums were repeated with lines of half as many, and with a Fourier series that is smoother from one line to the next, each time with other random shifts. That changes the given tables of Seebeck coefficients and conductivities by 1% or less, with a coefficient's size taken as at least 86 μV/K and at most 500.", "The undoped values hang on the gap, and the coefficient above all on the assumption that electrons and holes have the same relaxation time. At 900 K they hold only for a perfect crystal, since a real one's defects can outnumber so few carriers. At 300 and 600 K so few carriers cross the gap that they aren't given.", "The values without an axis are for grains of all orientations side by side. It can conduct under 5% as well along c as it does at best, so the coefficient there is of little use."]}, "run_times": {"this_property": ["r²SCAN single point, 2 runs (9 atoms): 10 s (225 k-points) and 18 s (72 k-points) on 4 vCPUs (Intel Xeon).", "r²SCAN single point with band energies, 2 runs (9 atoms, 72 k-points): 10 s (bands at 11 k-points) and 12 s (bands at 60 k-points) on 4 vCPUs (Intel Xeon 6975P-C).", "r²SCAN+SOC single point with band energies, 3 runs (9 atoms, 72 k-points): from 13 s (bands at 27 k-points) to 27 s (bands at 146 k-points) on 16 vCPUs (AMD EPYC), summing to 67 s.", "r²SCAN+SOC single point with band energies, 6 runs (9 atoms, 72 k-points): from 56 s to 2.3 min (both of those: bands at 216 k-points) on 16 vCPUs (Intel Xeon), summing to 8.7 min.", "BoltzTraP2, band interpolation and Boltzmann transport, 3 runs (9 atoms, 14 bands): from 16 s (777 irreducible k-points) to 45 s (1,541 irreducible k-points) on 4 vCPUs (AMD EPYC), summing to 1.7 min.", "Together these used 2.8 vCPU-hours."]}}